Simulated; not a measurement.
{"series": "Reduction of M(VI) with 2 × chloride, at a net charge of −1, to M(V), with a proton for each electron", "what_changes": "the element M", "about": "These values are gathered from the members' own records, and the series may have further members that aren't given here. A pair of members is compared in the methods that have both. The methods disagree on it if two put it in opposite orders, each by more than any stated margin, and it's otherwise too close to tell if one is within that margin. Signs are counted likewise. A percentage is null where the mean size is within the margin. Agreement between methods doesn't show that they're right.", "quantities": [{"quantity": "standard potential against the hydrogen electrode, in V, with 12 outer waters", "methods_and_checks": ["Single points in def2-TZVPD and SMD water, with any CCSD(T) in a local approximation (DLPNO) and near its basis limit, on B3LYP-D4's structures and vibrations of the lowest forms that a learned potential proposed, at 25 °C. Any CCSD(T) has ωB97M-V's outer waters. All methods share their arrangements, which scatter by about 6 kJ/mol a solute, so small differences between members may be chance. Against 76 potentials that were measured, or follow from measured constants, ωB97M-V's values with 12 outer waters were 0.20 V off on average (34% of their mean size), with a mean error of +0.12. The other methods' average misses were: PBE0-D3(BJ) 0.19, r²SCAN-D4 0.31, CCSD(T) 0.08 (on 12). Between like-charged cases that differ only in the ion or the ligand, the 104 changes were off by 35% of their measured mean size, and 96% of the 83 of 0.2 V or more had the right sign. Within one oxidation state, the 46 changes were off by 14% of their measured mean size, and 100% of the 35 of 0.2 V or more had the right sign. The check of ωB97M-V, whose marks were 0.3 V, 50% and 85%, was passed."], "members": [{"member": "Mo", "note": "[MoO₂Cl₂(OH)(H₂O)]⁻ + H⁺ + e⁻ ⇌ [MoOCl₂(OH)₂(H₂O)]⁻.", "ωB97M-V": 0.54, "PBE0-D3(BJ)": 0.36, "r²SCAN-D4": 0.01}, {"member": "W", "note": "[WO₂Cl₂(OH)(H₂O)]⁻ + H⁺ + e⁻ ⇌ [WOCl₂(OH)₂(H₂O)]⁻.", "ωB97M-V": -0.13, "PBE0-D3(BJ)": -0.24, "r²SCAN-D4": -0.45}], "agreement": {"margin": 0.05, "all methods": {"on_each_member's_sign": {"agree": 1, "disagree": 0, "too_close_to_tell": 1}, "on_each_pair's_order": {"agree": 1, "disagree": 0}}, "PBE0-D3(BJ) against ωB97M-V": {"on_each_member's_sign": {"agree": 2, "disagree": 0}, "on_each_pair's_order": {"agree": 1, "disagree": 0}, "mean_difference": -0.145, "mean_absolute_difference_as_percent_of_the_mean_size": 43.3, "mean_absolute_difference_in_changes_between_members_as_percent_of_their_mean_size": 10.4}, "r²SCAN-D4 against ωB97M-V": {"on_each_member's_sign": {"agree": 1, "disagree": 0, "too_close_to_tell": 1}, "on_each_pair's_order": {"agree": 1, "disagree": 0}, "mean_difference": -0.425, "mean_absolute_difference_as_percent_of_the_mean_size": 126.9, "mean_absolute_difference_in_changes_between_members_as_percent_of_their_mean_size": 31.3}}}, {"quantity": "standard potential against the hydrogen electrode, in V, with no outer waters", "methods_and_checks": ["Single points in def2-TZVPD and SMD water, with any CCSD(T) in a local approximation (DLPNO) and near its basis limit, on B3LYP-D4's structures and vibrations of the lowest forms that a learned potential proposed, at 25 °C. Each species' form was chosen by ωB97M-V, allowing for outer waters, and so needn't be its lowest without them, or in another method. Against 76 potentials that were measured, or follow from measured constants, ωB97M-V's values with no outer waters were 0.47 V off on average (83% of their mean size), with a mean error of +0.43. The other methods' average misses were: PBE0-D3(BJ) 0.36, r²SCAN-D4 0.27, LC-ωPBE-D3(BJ) 0.44, CCSD(T) 0.29 (on 12). Between like-charged cases that differ only in the ion or the ligand, the 104 changes were off by 29% of their measured mean size, and 99% of the 83 of 0.2 V or more had the right sign. Within one oxidation state, the 46 changes were off by 18% of their measured mean size, and 100% of the 35 of 0.2 V or more had the right sign. The check of ωB97M-V, whose marks were 0.3 V, 50% and 85%, was missed."], "members": [{"member": "Mo", "note": "[MoO₂Cl₂(OH)(H₂O)]⁻ + H⁺ + e⁻ ⇌ [MoOCl₂(OH)₂(H₂O)]⁻.", "ωB97M-V": 0.49, "PBE0-D3(BJ)": 0.37, "r²SCAN-D4": 0.03, "LC-ωPBE-D3(BJ)": 0.57}, {"member": "W", "note": "[WO₂Cl₂(OH)(H₂O)]⁻ + H⁺ + e⁻ ⇌ [WOCl₂(OH)₂(H₂O)]⁻.", "ωB97M-V": -0.09, "PBE0-D3(BJ)": -0.19, "r²SCAN-D4": -0.46, "LC-ωPBE-D3(BJ)": -0.01}], "agreement": {"margin": 0.05, "all methods": {"on_each_member's_sign": {"agree": 0, "disagree": 0, "too_close_to_tell": 2}, "on_each_pair's_order": {"agree": 1, "disagree": 0}}, "PBE0-D3(BJ) against ωB97M-V": {"on_each_member's_sign": {"agree": 2, "disagree": 0}, "on_each_pair's_order": {"agree": 1, "disagree": 0}, "mean_difference": -0.11, "mean_absolute_difference_as_percent_of_the_mean_size": 37.9, "mean_absolute_difference_in_changes_between_members_as_percent_of_their_mean_size": 3.4}, "r²SCAN-D4 against ωB97M-V": {"on_each_member's_sign": {"agree": 1, "disagree": 0, "too_close_to_tell": 1}, "on_each_pair's_order": {"agree": 1, "disagree": 0}, "mean_difference": -0.415, "mean_absolute_difference_as_percent_of_the_mean_size": 143.1, "mean_absolute_difference_in_changes_between_members_as_percent_of_their_mean_size": 15.5}, "LC-ωPBE-D3(BJ) against ωB97M-V": {"on_each_member's_sign": {"agree": 1, "disagree": 0, "too_close_to_tell": 1}, "on_each_pair's_order": {"agree": 1, "disagree": 0}, "mean_difference": 0.08, "mean_absolute_difference_as_percent_of_the_mean_size": 27.6, "mean_absolute_difference_in_changes_between_members_as_percent_of_their_mean_size": 0.0}}}]}